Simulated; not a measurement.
{"formula": "KCeVWO6", "space_group": "Cm", "property": "refractive index and optical absorption", "method": {"name": "r²SCAN+U by independent particles, moved to HSE06's gap, without excitons, local fields, phonons or spin–orbit coupling", "program": "dft", "known_error": "We have no test on magnets, and in our tests on 54 other crystals with direct gaps over 1.2 eV, it missed the refractive index measured below the gap by 3% on average."}, "notes": ["In a magnet one shift for all transitions is crude, and those within an ion's own shell, which colour many such crystals, are missing. If p, d or f levels of W form a band edge, spin–orbit coupling mixes them, which can brighten a weak or forbidden transition, though not one that parity forbids, and can shrink the spread between polarisations. r²SCAN+U misplaces the f levels of Ce, so the transitions from or to them are unreliable.", "Spin–orbit coupling, which is left out, splits a partly filled f shell, and may change the gap and this spectrum markedly.", "HSE06 can hold up moments and open a false gap in a compound that is really a metal, as many with one d electron or a mixed valence are.", "The onsets share the error of HSE06's gap. In our tests on 44 magnetic insulators of 3d metals, HSE06 missed the measured gap, mostly an edge of absorption, by 0.7 eV on average, and was usually too wide.", "The remaining notes are on the crystal's structure and ground state.", "In our tests on oxides, the gap in r²SCAN with a U missed measured ones by 0.5 eV on average, and was about as often too wide as too narrow.", "r²SCAN+U can choose the wrong magnetic order, or give one to a crystal that really has none.", "With a U, an order of the d orbitals can distort a crystal far more than it really does."], "caution": "The crystal's structure or ground state is in some doubt; see the notes after the results.", "values": {"refractive_index_at_long_wavelengths": 2.85, "electronic_permittivity": 8.15, "refractive_index_at_589_nm": 3.22, "refractive_index_at_589_nm_by_polarisation": {"along c": 2.44, "along b": 2.81, "perpendicular to the bc plane": 4.24}, "birefringence_at_long_wavelengths": 0.043, "birefringence_at_589_nm": 1.802, "abbe_number": null, "onset_of_direct_absorption_at_1_per_μm_eV": 1.53, "onset_above_band_gap_eV": 0.36, "onset_of_direct_absorption_at_10_per_μm_eV": 1.64, "direct_absorption_at_589_nm_per_μm": 61, "efficiency_of_an_ideal_solar_cell_0.5_μm_thick_by_direct_absorption_percent": 22.6}, "structure": {"cell": {"a": 9.647, "b": 5.606, "c": 5.602, "beta": 125.45}, "sites": [["K", "2a", 0, 0, 0], ["Ce", "2a", 0.4974, 0, 0.4868], ["V", "2a", 0.7511, 0, 0.2509], ["W", "2a", 0.2484, 0, 0.7483], ["O", "2a", 0.0083, 0, 0.5506], ["O", "2a", 0.4913, 0, 0.9143], ["O", "4b", 0.22, 0.252, 0.4897], ["O", "4b", 0.2826, 0.2319, 0.0334]], "relaxed_in": "r²SCAN+U (U = 1 eV on Ce, 1 eV on V and 3 eV on W)", "starting_structure": "a calculated one from the Alexandria database"}, "ground_state": {"method": "r²SCAN+U", "program": "dft", "energy_above_hull_meV_per_atom": 46, "magnetic_order": "antiferromagnetic"}, "notes_on_the_results": {"notes": ["Every transition is moved up by 0.58 eV, which makes the least direct gap 1.43 eV, as in HSE06. The band gap in HSE06 is 1.17 eV, and without phonons nothing is absorbed between the two.", "The transition across r²SCAN+U's least direct gap is weak: its Kane energy 2|p|²/m is 0.02 eV, as a mean over polarisations. No transition at that point up to 3.0 eV higher has a mean Kane energy of 1 eV.", "Some polarisation reaches 1 per μm at 1.48 eV, and at 1.61 eV all of them do, a spread of 0.13 eV. The first polarisation lies along b and the last nearly perpendicular to the bc plane, 90° apart.", "Up to 8 eV, the mean ε₂, smoothed by 0.1 eV, has peaks of 17 at 2.0 eV and 6.1 at 5.8 eV.", "Light of 589 nm lies above the direct gap, so the index there is the real part of a complex one, which we haven't tested and which can change fast with the wavelength. The mean index doesn't rise from 656 nm to 486, where it is 4.13 and 0.80, so it has no Abbe number.", "Sunlight (AM1.5G) offers 41.6 mA/cm² above the band gap of 1.17 eV, of which a film 500 nm thick on a mirror, with no reflection at its front, absorbs 28.5 by direct transitions. With only the radiative loss of a perfect absorber with that gap, a film's efficiency would be 22.6%.", "The remaining notes are on the crystal's structure and ground state.", "The crystal's relaxation began in space group F-43m with 10 atoms in the primitive cell, and didn't keep that symmetry.", "The lowest calculated mixture of competing phases rests on the fitted energy of W, with which that metal's compounds are usually off by 0.1 eV for each of its atoms, and seldom by over 0.3. Alloys and other metal-rich compounds of W are left out in r²SCAN+U, and one of them might lower the mixture."]}, "run_times": {"this_property": ["HSE06 single point with band energies, with its SCF unconverged (20 atoms, 36 k-points, bands at 8 k-points, spin-polarised): 92 s on 16 vCPUs (Intel Xeon).", "HSE06 single point with band energies (20 atoms, 36 k-points, bands at 8 k-points, spin-polarised): 18 min on 16 vCPUs (Intel Xeon).", "r²SCAN+U single point with independent-particle optics, 2 runs (20 atoms, 150 k-points, spin-polarised): 3.3 min (1 k-point for the optics, 70 empty bands) and 28 min (100 empty bands, k·p interpolation between the k-points) on 16 vCPUs (Intel Xeon).", "Together these used 14 vCPU-hours."]}}